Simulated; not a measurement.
{"formula": "PdRhO2", "space_group": "R-3m", "property": "surface energy and work function", "of": {"face": "(1 0 -1 1)", "termination": "half a plane of Pd, with O at 0.29 Å beneath it as cut"}, "method": {"name": "r²SCAN on a slab", "program": "dft", "known_error": "In our r²SCAN tests, work functions were 0.2 eV too low on average and up to 0.7 (37 faces of 16 crystals), and five elements' mean surface energies within 21% of measurement; compounds' are untested."}, "notes": ["The surface stress is rough: in our test on one face of a metal, it went from 0.8 to 1.9 N/m with the mesh and the thickness.", "The cut leaves half of one plane on each side, and a face that ends in a whole plane can have very different values.", "The cut breaks 10.8 Pd–Pd (3.04 Å), 10.8 Rh–O (2.03 Å) and 5.4 Pd–O (2.00 Å) bonds per nm², for the two new faces together.", "The slab is bare and stoichiometric. A learned potential (PET-OMat) chose its cut and starting positions, from which r²SCAN relaxed it. A reconstruction may have been missed, and no other thickness was tried."], "values": {"surface_energy_J_per_m2": 1.57, "work_function_eV": 5.63, "tensile_surface_stress_averaged_over_directions_N_per_m": 1.2, "outer_atoms_move_out_from_slab_middle_A": {"Pd": -0.6}}, "structure": {"cell": {"a": 3.036, "c": 18.087}, "sites": [["Pd", "3a", 0, 0, 0], ["Rh", "3b", 0, 0, 0.5], ["O", "6c", 0, 0, 0.1104]], "relaxed_in": "r²SCAN", "starting_structure": "a calculated one from the Materials Cloud three-dimensional crystals database, as copied in the data set Massive Atomic Diversity", "slab": {"atoms": 48, "thickness_A": 15.6, "surface_cell": {"a": 3.04, "b": 12.18, "gamma": 90.0}}}, "ground_state": {"method": "r²SCAN", "program": "dft", "energy_above_hull_meV_per_atom": 0, "magnetic_order": "none"}, "notes_on_the_results": {"notes": ["Another cut of this face gives 1.62 J/m²."]}, "run_times": {"this_property": ["The learned potential PET-OMat, first guess at the structure, which DFT may not use (4 atoms): 8 s on 4 vCPUs (AMD EPYC).", "The learned potential PET-OMat, screening and relaxations of candidate slabs, 3 runs (at most 112 atoms): from 28 s (1 face) to 2.6 min (12 faces) on 16 vCPUs (AMD EPYC), summing to 4.5 min.", "r²SCAN relaxation in a fixed cell, 4 runs (cell with vacuum): from 9 s (12 atoms, 144 k-points, 4 steps) to 1.9 min (48 atoms, 36 k-points, 11 steps) on 16 vCPUs (AMD EPYC), summing to 3.5 min.", "r²SCAN single point, 5 runs: from 21 s (8 atoms, 2,025 k-points) to 81 s (48 atoms, 81 k-points, cell with vacuum) on 16 vCPUs (AMD EPYC), summing to 3.7 min.", "r²SCAN single point, 3 runs: from 26 s (4 atoms, 3,564 k-points) to 41 s (4 atoms, 4,212 k-points) on 4 vCPUs (AMD EPYC), summing to 94 s.", "Together these used 3.2 vCPU-hours.", "These runs were for 4 cuts of its faces together."]}}